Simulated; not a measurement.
{"formula": "CaMgTaN3", "space_group": "P2_1/m", "property": "band gap under pressure", "method": {"name": "r²SCAN, from cells of slightly less and more volume with the shape and atoms relaxed, at 0 K", "program": "dft", "known_error": "In our tests of r²SCAN on nine mostly stiff crystals without moments, the gap's dE/d ln V was on average 1.0 eV from the measured one and its dE/dP 7 meV per GPa, though a soft crystal's error per GPa can be many times that."}, "notes": ["The slopes leave out spin–orbit coupling, which can change them.", "The remaining notes are on the crystal's structure and ground state.", "The gap in r²SCAN is typically 20 to 30% too narrow, by our tests."], "caution": "Some of these results are doubtful; see the notes after them.", "structure": {"cell": {"a": 5.828, "b": 3.136, "c": 7.793, "beta": 91.17}, "sites": [["Ca", "2e", 0.0858, 0.25, 0.3279], ["Mg", "2e", 0.7343, 0.25, 0.0033], ["Ta", "2e", 0.4025, 0.25, 0.6839], ["N", "2e", 0.1356, 0.25, 0.8301], ["N", "2e", 0.4275, 0.25, 0.1758], ["N", "2e", 0.7126, 0.25, 0.4797]], "relaxed_in": "r²SCAN", "starting_structure": "a calculated one from the Alexandria database"}, "values": {"gap_slope_with_pressure_meV_per_GPa": -23.9, "gap_slope_with_log_volume_eV": 2.53, "least_direct_gap_slope_with_log_volume_eV": 3.17, "hydrostatic_bulk_modulus_GPa": 106}, "ground_state": {"method": "r²SCAN", "program": "dft", "energy_above_hull_meV_per_atom": 62, "band_gap_eV": 1.3, "band_gap_with_spin_orbit_eV": 1.31, "magnetic_order": "none"}, "notes_on_the_results": {"notes": ["With 2% less and more volume (steps of 0.02 in ln V), and the shape and atoms relaxed, the pressure changes by +2.35 and −1.88 GPa, which is a bulk modulus of 106 GPa. Each 1% of volume changes a by 0.60%, b by 0.07% and c by 0.35%, and the angles too.", "The r²SCAN gap changes by −49 meV when squeezed and by +52 meV when stretched, so dE/d ln V is 2.53 eV and dE/dP is −23.9 meV per GPa.", "The least direct gap changes by −64 meV when squeezed and by +63 meV when stretched, so its dE/d ln V is 3.17 eV and its dE/dP is −30.0 meV per GPa.", "Its elastic constants didn't settle whether the structure is mechanically stable, and these results are for it with its symmetry kept."]}, "run_times": {"this_property": ["r²SCAN relaxation in a fixed cell, 9 runs (12 atoms, 270 k-points): from 10 s (1 step) to 19 s (6 steps) on 16 vCPUs (AMD EPYC), summing to 2.2 min.", "r²SCAN single point with band energies, 3 runs (12 atoms, 60 k-points): from 13 s (bands at 72 k-points) to 15 s (bands at 73 k-points) on 4 vCPUs (AMD EPYC), summing to 42 s.", "Together these used 39 vCPU-minutes."]}}